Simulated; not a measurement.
{"formula": "ScNi4Cu8", "space_group": "I4/mmm", "property": "Bader charges", "method": {"name": "r²SCAN, with Bader's analysis of the density", "program": "our DFT code", "known_error": "In our tests on over 100 crystals, our DFT code's and VASP's mean charges of an element differed by 0.01 e in the median, and by about 0.3 e at most, in perchlorates, where our DFT code's match a calculation with all the electrons."}, "notes": ["Sites are numbered by element in the order of the structure's list, and are given only where an element's atoms differ by 0.05 e or more.", "A Bader charge is not an oxidation state: in a salt it's usually smaller, and in an alloy it also counts how the atoms share the space.", "Our own script averages the atoms' charges, and gives any maximum of the density on a bond between two like atoms of a non-metal or metalloid to those atoms.", "Electrons between the atoms, as in an electride, count as an atom's unless the density has a maximum there."], "values": {"mean_charges_e": {"Sc": 1.71, "Ni": -0.25, "Cu": -0.09}, "charges_of_unlike_sites_e": {"Cu1": -0.02, "Cu2": -0.16}, "mean_basin_volumes_Å3": {"Sc": 11.0, "Ni": 11.8, "Cu": 12.4}}, "structure": {"cell": {"a": 8.166, "c": 4.72}, "sites": [["Sc", "2a", 0, 0, 0], ["Ni", "8f", 0.25, 0.25, 0.25], ["Cu", "8i", 0.3493, 0, 0], ["Cu", "8j", 0.2821, 0.5, 0]], "relaxed_in": "r²SCAN", "starting_structure": "a calculated one from the Alexandria database"}, "ground_state": {"method": "r²SCAN", "program": "our DFT code", "energy_above_hull_meV_per_atom": 68, "magnetic_order": "none"}, "run_times": {"this_property": ["Our DFT code, r²SCAN single point with Bader charges (13 atoms, 648 k-points): 59 s on 4 vCPUs (Intel Xeon)."]}}